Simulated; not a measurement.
{"formula": "ZrRu3C", "space_group": "Pm-3m", "property": "surface energy and work function", "of": {"face": "(1 1 0)", "termination": "half a plane of Ru, with ZrRuC at 1.44 Å beneath it as cut"}, "method": {"name": "r²SCAN on a slab", "program": "dft", "known_error": "In our r²SCAN tests, work functions were 0.2 eV too low on average and up to 0.7 (37 faces of 16 crystals), and five elements' mean surface energies within 21% of measurement; compounds' are untested."}, "notes": ["The surface stress is rough: in our test on one face of a metal, it went from 0.8 to 1.9 N/m with the mesh and the thickness.", "The cut leaves half of one plane on each side, and a face that ends in a whole plane can have very different values.", "The cut breaks 25.6 Ru–Ru (2.88 Å), 25.6 Zr–Ru (2.88 Å) and 8.5 Ru–C (2.04 Å) bonds per nm², for the two new faces together.", "The slab is bare and stoichiometric. A learned potential (PET-OMat) chose its cut and starting positions, from which r²SCAN relaxed it. A reconstruction may have been missed, and no other thickness was tried."], "values": {"surface_energy_J_per_m2": 2.86, "work_function_eV": 4.32, "tensile_surface_stress_averaged_over_directions_N_per_m": 2.7, "outer_atoms_move_out_from_slab_middle_A": {"Ru": -0.19}}, "structure": {"cell": {"a": 4.072}, "sites": [["Zr", "1a", 0, 0, 0], ["Ru", "3c", 0, 0.5, 0.5], ["C", "1b", 0.5, 0.5, 0.5]], "relaxed_in": "r²SCAN", "starting_structure": "a calculated one from the Materials Project", "slab": {"atoms": 50, "thickness_A": 14.4, "surface_cell": {"a": 5.76, "b": 8.14, "gamma": 90.0}}}, "ground_state": {"method": "r²SCAN", "program": "dft", "energy_above_hull_meV_per_atom": 30, "magnetic_order": "none"}, "notes_on_the_results": {"notes": ["Another cut of this face gives 2.91 J/m², as the mean of its two sides."]}, "run_times": {"this_property": ["The learned potential PET-OMat, first guess at the structure, which DFT may not use (5 atoms): 6 s on 4 vCPUs (Intel Xeon).", "The learned potential PET-OMat, screening and relaxations of candidate slabs, 3 runs (at most 112 atoms): from 22 s (1 face) to 91 s (7 faces) on 16 vCPUs (Intel Xeon), summing to 2.4 min.", "r²SCAN relaxation in a fixed cell, 5 runs (cell with vacuum): from 18 s (20 atoms, 81 k-points, 5 steps) to 1.8 min (60 atoms, 28 k-points, 7 steps) on 16 vCPUs (AMD EPYC), summing to 4.2 min.", "r²SCAN single point, 7 runs: from 18 s (20 atoms, 196 k-points, cell with vacuum) to 98 s (60 atoms, 60 k-points, cell with vacuum) on 16 vCPUs (AMD EPYC), summing to 5.2 min.", "r²SCAN single point, 3 runs (5 atoms): from 19 s (3,136 k-points) to 34 s (2,800 k-points) on 4 vCPUs (AMD EPYC), summing to 87 s.", "Together these used 3.3 vCPU-hours.", "These runs were for 5 cuts of its faces together."]}}